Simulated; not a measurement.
{"formula": "Sr11Mg2Si10", "space_group": "C2/m", "property": "pair of antisites", "of": {"defect": "Mg and Sr on each other's sites", "charge": 0}, "method": {"name": "r²SCAN supercell, relaxed in a fixed cell", "program": "dft", "known_error": "It wasn't checked against measurement; in our tests larger cells changed it by up to 0.52 eV, and may change it by more where the two atoms aren't neighbours or leave their sites."}, "notes": ["Two nearby atoms of unlike elements, from among Mg, Si and Sr, were exchanged in a ferromagnetic supercell of 69 atoms that repeats every 12.2 Å, and all atoms were relaxed in the fixed cell.", "An element's sites are numbered in the order in which the structure lists them."], "caution": "The crystal's structure or ground state is in some doubt; see the notes after the results.", "values": {"energy_to_exchange_two_nearby_atoms_eV": 1.11}, "structure": {"cell": {"a": 19.695, "b": 4.759, "c": 14.872, "beta": 112.09}, "sites": [["Sr", "2a", 0, 0, 0], ["Sr", "4i", 0.0717, 0, 0.4424], ["Sr", "4i", 0.1441, 0, 0.7162], ["Sr", "4i", 0.294, 0, 0.6223], ["Sr", "4i", 0.3425, 0, 0.8955], ["Sr", "4i", 0.4828, 0, 0.1971], ["Mg", "4i", 0.2801, 0, 0.0828], ["Si", "4i", 0.1113, 0, 0.2366], ["Si", "4i", 0.1433, 0, 0.9297], ["Si", "4i", 0.2398, 0, 0.2532], ["Si", "4i", 0.3307, 0, 0.4205], ["Si", "4i", 0.4544, 0, 0.4163]], "relaxed_in": "r²SCAN", "starting_structure": "a calculated one from the Materials Project"}, "ground_state": {"method": "r²SCAN", "program": "dft", "energy_above_hull_meV_per_atom": 6, "magnetic_order": "ferromagnetic", "kind_of_order_is_decided_in_this_method": false}, "notes_on_the_results": {"notes": ["The cheapest pair that stays exchanged is Mg–Sr1 (5.18 Å), whose exchange takes 1.11 eV.", "The mean distance to the atoms that were nearest to each site goes from 2.86 to 3.06 Å with Sr on Mg's site (4 Si) and from 3.56 to 3.51 Å with Mg on Sr1's site (4 Sr and 4 Si, which end at 2.96 to 3.73 Å). Those atoms are each site's nearest before the swap, and needn't be so afterwards.", "It changes the crystal's net moment by −0.15 μB.", "A learned potential (PET-OMat) gave DFT its first guesses, and found no other low minimum by pushing the atoms around this pair, leaving aside any in which it goes back. Also relaxed: Mg–Sr1 (5.47 Å), at the same energy; Mg–Sr6 (3.70 Å), 0.60 eV higher; Mg–Sr5 (3.44 Å), 0.61 eV higher; Mg–Sr3 (3.67 Å), 0.62 eV higher; Mg–Sr5 (3.49 Å), 0.70 eV higher; Mg–Sr2 (6.64 Å), 0.83 eV higher; Mg–Sr2 (6.97 Å), 0.84 eV higher; Mg–Sr4 (5.64 Å), 0.89 eV higher; Mg–Si3 (2.93 Å), 1.04 eV higher; Si2–Sr6 (6.37 Å), 2.31 eV higher; Si3–Sr5 (6.36 Å), 2.32 eV higher; Si3–Sr5 (3.24 Å), 2.49 eV higher; and 2 more. Part of that comparison is only on the relaxation's coarser k-points. Si1–Sr1 (3.37 Å), Si5–Sr6 (3.51 Å), Si1–Sr6 (3.36 Å), Si4–Sr4 (3.34 Å), Si2–Sr5 (3.46 Å), Si2–Sr6 (3.44 Å), Si1–Sr4 (3.26 Å), Si5–Sr2 (3.24 Å), Si5–Sr2 (3.34 Å), Si3–Sr4 (3.23 Å), Si4–Sr2 (3.25 Å), Si5–Sr3 (3.23 Å), Si4–Sr4 (3.30 Å), Si3–Sr3 (3.21 Å), Si4–Sr3 (3.29 Å), Si1–Sr5 (3.42 Å) and Si4–Sr2 (5.21 Å) don't count, since on relaxing one of the two atoms goes back to its own site. Further pairs were relaxed only with that potential, which puts Mg–Si2 (2.86 Å), Mg–Si2 (2.80 Å), Si2–Sr1 (3.36 Å) and 44 more higher, though it can misrank them, but can't rule out Si5–Sr4 (5.27 Å), Si3–Sr6 (5.37 Å), Si2–Sr5 (4.14 Å) and 2 more.", "The remaining notes are on the crystal's structure and ground state.", "The magnetic order is undecided, since no order with opposed spins was tried. DFT often gives a metal weak moments that the real one lacks, so this one's may not be real."]}, "run_times": {"this_property": ["The learned potential PET-OMat, relaxations of a supercell with an antisite pair, 2 runs (69 atoms): 71 s (27 defect positions) and 2.0 min (57 defect positions) on 16 vCPUs.", "r²SCAN relaxation in a fixed cell, 35 runs (69 atoms, 12 k-points, spin-polarised): from 1.8 min (4 steps) to 21 min (21 steps) on 16 vCPUs, summing to 4.5 h.", "r²SCAN single point, 6 runs (spin-polarised): from 10 s (23 atoms, 36 k-points) to 15 min (69 atoms, 72 k-points) on 16 vCPUs, summing to 39 min.", "Together these used 84 vCPU-hours.", "Its runs, timed or not, include those on the perfect crystal."]}}